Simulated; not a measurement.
{"formula": "ZrTiCSb", "space_group": "P-3m1", "property": "electric field gradients and quadrupole couplings", "method": {"name": "r²SCAN", "program": "dft", "known_error": "In our tests on 74 crystals, 83 quadrupole couplings of various elements lay typically 10% from the measured ones, and within 25% four times in five, though small ones can be far off."}, "notes": ["The gradients are for atoms at rest. Vzz is the tensor's principal value of largest size. A coupling is the size of eQVzz/h, for the isotope's tabulated quadrupole moment Q (Stone, IAEA, INDC(NDS)-0833, 2021). A site's number counts its element's sites in the structure's order.", "Spin–orbit coupling is left out, which can move the gradients at and beside Sb. In our tests it moved some heavy elements' by next to nothing, and Bi's in Bi₂Se₃ by over half."], "caution": "Some of these results are doubtful; see the notes after them.", "structure": {"cell": {"a": 3.349, "c": 13.555}, "sites": [["Zr", "2d", "1/3", "2/3", 0.0924], ["Ti", "2d", "1/3", "2/3", 0.4218], ["C", "1a", 0, 0, 0], ["C", "1b", 0, 0, 0.5], ["Sb", "2d", "1/3", "2/3", 0.7353]], "relaxed_in": "r²SCAN", "starting_structure": "a calculated one from the Open Quantum Materials Database"}, "values": {"sites": {"Zr": {"Vzz_1e21_V_per_m2": 2.98, "asymmetry": 0.0, "isotope": "91Zr", "quadrupole_coupling_size_MHz": 12.7, "highest_NQR_line_MHz": 3.81}, "Ti": {"Vzz_1e21_V_per_m2": 1.18, "asymmetry": 0.0, "isotope": "49Ti", "quadrupole_coupling_size_MHz": 7.05, "highest_NQR_line_MHz": 1.51}, "C1": {"Vzz_1e21_V_per_m2": 0.24, "asymmetry": 0.0}, "C2": {"Vzz_1e21_V_per_m2": 0.1, "asymmetry": 0.0}, "Sb": {"Vzz_1e21_V_per_m2": -24.0, "asymmetry": 0.0, "Vzz_axis": "along c", "isotope": "121Sb", "quadrupole_coupling_size_MHz": 315, "highest_NQR_line_MHz": 94.5}}}, "ground_state": {"method": "r²SCAN", "program": "dft", "energy_above_hull_meV_per_atom": 85, "magnetic_order": "none"}, "notes_on_the_results": {"notes": ["By Löwdin's projections, Sb's p orbital along the axis of Vzz holds 1.36 electrons, and the two across it 1.12 each on average. These counts move charge from anions to cations, so they compare only between sites with like neighbours, and to about 0.03 electron. In our tests such counts followed large changes of a gradient, but not always those of about 10%.", "At Zr, Ti, C1 and C2, a coarser mesh of k-points may change the gradient by up to a quarter, or by 0.04 × 10²¹ V/m² where it is small."]}, "run_times": {"this_property": ["r²SCAN single point with electric field gradients, 2 runs (8 atoms): 10 s (1,805 k-points) and 12 s (3,042 k-points) on 16 vCPUs (AMD EPYC).", "r²SCAN single point (8 atoms, 900 k-points): 22 s on 4 vCPUs (AMD EPYC).", "Together these used 7.3 vCPU-minutes."]}}